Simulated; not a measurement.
{"formula": "Na3Np2TcN6", "space_group": "C2/m", "property": "refractive index and optical absorption", "method": {"name": "r²SCAN by independent particles, moved to HSE06's gap, without excitons, local fields, phonons or spin–orbit coupling", "program": "dft"}, "notes": ["The remaining notes are on the crystal's structure and ground state.", "A partly filled 5f shell has several states in r²SCAN, and a calculation can end in one that is up to 0.1 eV per atom above the lowest, with another gap and another ranking of the magnetic orders.", "The ground state's moments on neptunium are the spins alone, without the orbital moments that spin–orbit coupling brings. The real moments on neptunium, and their order, may be quite different, or they may vanish.", "r²SCAN puts the filled 5f levels of neptunium too high and the empty ones too low, so the real gap may be much wider than r²SCAN's.", "With spin–orbit coupling a gap in r²SCAN is usually too narrow, so it needn't be nearer the real one than the gap without.", "r²SCAN can choose the wrong magnetic order, or give one to a crystal that really has none."], "caution": "Some of these results are doubtful; see the notes after them.", "values": {"refractive_index_at_589_nm": null, "onset_of_direct_absorption_at_1_per_μm_eV": null}, "structure": {"cell": {"a": 5.666, "b": 10.048, "c": 5.889, "beta": 107.25}, "sites": [["Na", "2a", 0, 0, 0], ["Na", "4g", 0, 0.3425, 0], ["Np", "4h", 0, 0.1642, 0.5], ["Tc", "2d", 0, 0.5, 0.5], ["N", "4i", 0.2387, 0, 0.6933], ["N", "8j", 0.2344, 0.3388, 0.6888]], "relaxed_in": "r²SCAN", "starting_structure": "a calculated one from the Alexandria database"}, "ground_state": {"method": "r²SCAN", "program": "dft", "energy_above_hull_meV_per_atom": 52, "magnetic_order": "antiferromagnetic"}, "notes_on_the_results": {"notes": ["The unshifted direct gap is under 0.15 eV. The dipoles grow as one over that gap, and a shift doesn't shrink them, so the absorption near the edge can be far too high. So none of the figures in these notes is given as a value.", "Optical spectrum by independent particles, in the DFT code with r²SCAN, without excitons, local fields, phonons or spin–orbit coupling. Every transition is moved up by 0.85 eV, which makes the least direct gap 0.98 eV, as in HSE06. That is also its band gap, to within 0.02 eV.", "The transition across r²SCAN's least direct gap is weak: its Kane energy 2|p|²/m is 0.64 eV, as a mean over polarisations. No transition at that point up to 3.0 eV higher has a mean Kane energy of 1 eV. But absorption is strong just above that gap, from transitions at other k-points, so this one doesn't describe the edge, which is given no Kane energy.", "Averaged over polarisations, absorption reaches 1 per μm (10⁴ cm⁻¹) at 0.98 eV, which is 0.02 eV above the band gap of 0.96 eV, and 10 per μm at 0.98 eV. At 589 nm (2.10 eV) it is 7.5 per μm.", "Some polarisation reaches 1 per μm at 0.98 eV, and at 1.61 eV all of them do, a spread of 0.63 eV. The first polarisation lies along b and the last at 28° from c, 90° apart.", "Up to 8 eV, the mean ε₂, smoothed by 0.1 eV, has peaks of 58 at 1.1 eV, 8.0 at 2.6 eV, 7.7 at 3.8 eV and 6.9 at 6.5 eV.", "With the ions held, the mean permittivity is 19.67 in the static limit, for a long-wave index of 4.44 and a birefringence of 4.165. At 589 nm the mean refractive index is 3.09 (1.33 along b, 2.47 nearly perpendicular to the ab plane and 4.60 at 3° from a), with a birefringence of 3.271. That photon's energy lies above the direct gap, so the index there is the real part of a complex one, and can change fast with the wavelength. The mean index rises by 0.6397 from 656 to 486 nm, for an Abbe number of 3.3, which doesn't count, since the crystal absorbs at or near those wavelengths.", "Sunlight (AM1.5G) offers 50.2 mA/cm² above the band gap of 0.96 eV, of which a film 500 nm thick on a mirror, with no reflection at its front, absorbs 49.2. With only the radiative loss of a perfect absorber with that gap, the film's efficiency would be 30.6%.", "The shift exceeds the gap that it corrects, so the strength of the absorption near the edge is uncertain. In a magnet one shift for all transitions is crude, and those within an ion's own shell, which colour many such crystals, are missing. With Np, spin–orbit coupling could lower the edge by anything from almost nothing to about 1.2 eV, and no value from this spectrum is corrected for that. If p, d or f levels of Np form a band edge, spin–orbit coupling mixes them, which can brighten a weak or forbidden transition, though not one that parity forbids, and can shrink the spread between polarisations. r²SCAN misplaces the f levels of Np, so the transitions from or to them are unreliable.", "HSE06 can hold up moments and open a false gap in a compound of a 4d or 5d metal that is really a metal, as many ruthenates and molybdates are."], "on_the_method": {"known_error": "Our tests don't cover a spectrum that fails its checks."}}, "run_times": {"this_property": ["HSE06 single point with band energies, 3 runs (24 atoms, 24 k-points, spin-polarised): from 10 min (bands at 6 k-points) to 18 min (bands at 7 k-points) on 16 vCPUs (Intel Xeon), summing to 46 min.", "PBEsol+U single point, 2 runs (24 atoms, 8 k-points, spin-polarised): 31 to 58 s each on 4 vCPUs (Intel Xeon).", "PBEsol+U search for the lowest filling of the orbitals (24 atoms, 8 k-points, spin-polarised, light settings): 1.9 min on 4 vCPUs (Intel Xeon).", "r²SCAN single point with independent-particle optics, 2 runs (24 atoms, 144 k-points, spin-polarised): 3.0 min (1 k-point for the optics, 86 empty bands) and 2.7 h (128 empty bands, k·p interpolation between the k-points) on 16 vCPUs (Intel Xeon).", "Together these used 56 vCPU-hours."]}}